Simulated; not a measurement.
{"formula": "HfNb", "space_group": "Imma", "property": "orbital make-up of the electronic states", "method": {"name": "r²SCAN, with Löwdin's projections of the states", "program": "our DFT code", "known_error": "In our tests on 61 crystals, our DFT code and VASP agreed within 0.05 eV on a centre and 1 point on a share nine times in ten, but another choice of orbitals often changes a share by 10 to 60% of itself, and typically moves a centre by 0.1 eV, or by 0.3 for an early metal's d and 0.7 for a metal's p."}, "notes": ["Our DFT code projects the states on free atoms' orbitals, made orthogonal by Löwdin's method, and our own script averages over energy, so counts and shares are approximate.", "A shell's centre is the mean energy of the middle 80% of its filled states, over all its element's atoms, and its marks are the means around their 10% and 90% points. Its count includes its share of the bonds, so a formally empty shell has one too.", "Energies are from the Fermi level, and states are counted down to −17 eV. A shell may have gaps between its marks, so its centre is a mean and needn't be a level. Weight in a distant band can pull a mark far out, and the centre too.", "Densities of states are of both spins, and are converged to about 5%, except beside narrow peaks and in dips. Those at the Fermi level are averaged over about 0.1 eV, so beside a steep edge they take in its tail.", "The rest of the states lies in shells that aren't named, such as most elements' outer s, or in no orbital, as between the atoms. Most metals' empty p shells aren't projected on, so their neighbours' counts and shares take in part of that weight.", "These states are calculated without spin–orbit coupling, which would split Hf 5d."], "values": {"filled_shells": {"Hf 5d": {"electrons_per_atom": 2.9, "centre_eV": -1.55, "lower_mark_eV": -3.2, "upper_mark_eV": -0.3}, "Nb 4d": {"electrons_per_atom": 4.4, "centre_eV": -1.53, "lower_mark_eV": -3.2, "upper_mark_eV": -0.4}}, "states_at_the_fermi_level_per_eV_per_atom": 1.36, "mean_states_per_eV_per_atom_in_ranges_from_the_fermi_level": {"−1.5 to 0 eV": 1.46, "−0.3 to 0 eV": 1.27, "0 to 0.3 eV": 1.3, "0 to 1.5 eV": 0.85}, "shares_at_the_fermi_level_percent": {"Hf 5d": 46, "Nb 4d": 40, "the rest": 14}, "states_at_the_fermi_level_per_eV_per_atom_of_its_element": {"Hf 5d": 1.24, "Nb 4d": 1.09}}, "structure": {"cell": {"a": 3.41, "b": 4.929, "c": 9.556}, "sites": [["Hf", "4e", 0, 0.25, 0.1157], ["Nb", "4e", 0, 0.25, 0.6459]], "relaxed_in": "r²SCAN", "starting_structure": "a calculated one from the Alexandria database"}, "ground_state": {"method": "r²SCAN", "program": "our DFT code", "energy_above_hull_meV_per_atom": 50, "magnetic_order": "none"}, "notes_on_the_results": {"notes": ["Within 1.5 eV of the Fermi level the density of states, per eV and atom and averaged over about 0.1 eV, is highest (1.98) at −1.00 eV. It stays above half of that from −1.38 to +0.42 eV. Within 1.5 eV of the Fermi level it is lowest (0.39) at the upper end of that range."]}, "run_times": {"this_property": ["Our DFT code, r²SCAN single point with density of states (4 atoms, 11×11×11 k-mesh, 20×20×20 k-mesh for the density of states): 21 s on 16 vCPUs (AMD EPYC)."]}}